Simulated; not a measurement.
{"formula": "Rb3LaBi2S6", "space_group": "C2/m", "property": "relaxed structure and formation energy", "method": {"name": "r²SCAN+rVV10", "program": "dft"}, "notes": ["A learned potential took the relaxation's first steps, and DFT finished it. No distortion of lower symmetry was looked for, except any that an order of spins or orbitals brings, so the crystal may be unstable against one.", "The values with spin–orbit coupling rest on a further run, with no atom moved. All the others leave it out. In our tests on four compounds of Pb, formation energies lay 0.12 eV per atom below measured enthalpies on average without the coupling, and 0.03 below with it.", "The hull is built from a list of measured and predicted phases of these elements, in the same method. Most of those were relaxed by a learned potential and then loosely by DFT, which in a few left the potential's cell as it was.", "Without spin–orbit coupling, which lowers free atoms of Tl, Pb, Bi and Po, the cohesive energy is too high.", "A label such as Rb1 counts that element's sites, in the structure's order.", "The formation energy is relative to bcc Rb, double hcp La, rhombohedral Bi and orthorhombic S₈.", "Our list of phases has no other structure of this formula, so none was compared.", "Without spin–orbit coupling, the gap in r²SCAN+rVV10 of a compound of Pb, Bi or Po can be far wider than the real one, as it is in PbTe and Bi₂Te₃.", "With spin–orbit coupling a gap in r²SCAN+rVV10 is usually too narrow, so it needn't be nearer the real one than the gap without."], "structure": {"cell": {"a": 7.254, "b": 12.572, "c": 8.007, "beta": 107.61}, "sites": [["Rb", "2a", 0, 0, 0], ["Rb", "4g", 0, 0.333, 0], ["La", "2d", 0, 0.5, 0.5], ["Bi", "4h", 0, 0.1666, 0.5], ["S", "4i", 0.2289, 0, 0.7024], ["S", "8j", 0.2366, 0.3307, 0.7023]], "relaxed_in": "r²SCAN+rVV10", "before_relaxation": {"source": "a calculated one from the Alexandria database", "space_group": "C2/m", "cell": {"a": 7.339, "b": 12.709, "c": 8.092, "beta": 107.58}, "sites": [["Rb", "2a", 0, 0, 0], ["Rb", "4g", 0, 0.3323, 0], ["La", "2d", 0, 0.5, 0.5], ["Bi", "4h", 0, 0.1666, 0.5], ["S", "4i", 0.2294, 0, 0.6999], ["S", "8j", 0.2351, 0.3314, 0.6996]]}}, "values": {"formation_energy_eV_per_atom": -1.357, "energy_above_hull_meV_per_atom": 0, "cohesive_energy_eV_per_atom": 3.88, "band_gap_eV": 2.57, "gap_is_direct": true, "least_direct_gap_eV": 2.57, "density_g_per_cm3": 4.8, "volume_Å3_per_atom": 29.0, "magnetic_order": "none", "formation_energy_with_spin_orbit_eV_per_atom": -1.297, "band_gap_with_spin_orbit_eV": 1.98, "least_direct_gap_with_spin_orbit_eV": 1.98, "dimensions_of_bonding": 3, "is_polar": false, "nearest_neighbours_Å": {"Bi–S": 2.85, "La–S": 2.9, "Rb–S": 3.29}, "neighbours": {"Rb1": "6 S (2 at 3.29 and 4 at 3.33 Å) [RbS₆ octahedron, angles 78 to 102°]", "Rb2": "6 S (2 at 3.29 and 4 at 3.33 Å) [RbS₆ octahedron, angles 78 to 103°]", "La": "6 S at 2.90 Å [LaS₆ octahedron, angles 86 to 94°]", "Bi": "6 S at 2.85 Å [BiS₆ octahedron, angles 86 to 94°]", "S1": "2 Bi at 2.85 Å, 1 La at 2.90 Å and 3 Rb (1 at 3.29 and 2 at 3.33 Å)", "S2": "2 Bi at 2.85 Å, 1 La at 2.90 Å and 3 Rb (1 at 3.29 and 2 at 3.33 Å)"}, "lowest_mixture_of_other_formulas": [{"formula": "RbBiS2", "space_group": "R-3m", "share_of_atoms": 0.667, "formation_energy_eV_per_atom": -0.934, "structure_is_from": "the Materials Project"}, {"formula": "RbLaS2", "space_group": "R-3m", "share_of_atoms": 0.333, "formation_energy_eV_per_atom": -2.191, "structure_is_from": "the Materials Project"}], "energy_above_that_mixture_meV_per_atom": -4}, "notes_on_the_results": {"notes": ["Through its 6 S, La shares edges with 6 Bi. Through its 6 S, Bi shares edges with 3 La and 3 Bi. That count leaves out Rb.", "No moments survive from a start with parallel spins.", "The band gap is direct, at the zone-boundary point k = (0, 0, 0.5). The valence bands are as high at a point near k = (0.04, 0, −0.29), to within 0.01 eV. Here k is in the reciprocal axes of the conventional cell."], "on_the_method": {"known_error": "On compounds with a large volume per atom in our tests, it missed measured formation enthalpies by 0.06 eV per atom and volumes by 1.7% on average. Its competing phases and elements may have used any of our builds. Put on one zero, their energies agreed within 0.13 meV per atom in nine of ten, but about one magnetic run in fifty ended in another state."}}, "run_times": {"relaxation_and_ground_state": ["The learned potential PET-MAD, first guess at the structure, which DFT may not use (12 atoms): 12 s on 4 vCPUs (AMD EPYC).", "r²SCAN+rVV10 single point, 2 runs (12 atoms): 8 s (3×3×3 k-mesh) and 13 s (24 k-points, spin-polarised) on 4 vCPUs (Intel Xeon).", "r²SCAN+rVV10 single point (12 atoms, 108 k-points): 6 s on 16 vCPUs (AMD EPYC).", "r²SCAN+rVV10 relaxation (12 atoms, 24 k-points, 4 steps): 6 s on 16 vCPUs (AMD EPYC).", "r²SCAN+rVV10 single point with band energies (12 atoms, 30 k-points, bands at 76 k-points): 7 s on 16 vCPUs (AMD EPYC).", "r²SCAN+rVV10 single point with band energies (12 atoms, 30 k-points, bands at 23 k-points): 14 s on 4 vCPUs (Intel Xeon).", "r²SCAN+rVV10+SOC single point with band energies, 2 runs (12 atoms, 3×3×3 k-mesh): 9 s (bands at 11 k-points) and 13 s (with a search for the band edges over many further k-points) on 16 vCPUs (AMD EPYC).", "Together these used 14 vCPU-minutes."]}}